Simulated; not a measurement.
{"formula": "NbVW6", "space_group": "P4/mmm", "property": "relaxed structure and formation energy", "method": {"name": "r²SCAN", "program": "our DFT code", "known_error": "On alloys and other crystals with few anions or none in our tests, it missed measured formation enthalpies by 0.05 eV per atom and volumes by 1.5% on average. Its competing phases and elements may have used any of our builds. Put on one zero, their energies agreed within 0.13 meV per atom in nine of ten, but about one magnetic run in fifty ended in another state."}, "notes": ["A learned potential took the relaxation's first steps, and DFT finished it. No distortion of lower symmetry was looked for, except any that an order of spins or orbitals brings, so the crystal may be unstable against one.", "The values with spin–orbit coupling rest on a further run, with no atom moved. All the others leave it out. In our tests on six compounds, our DFT code and VASP differed by 0.01 eV per atom on average in the coupling's effect on the formation energy.", "The hull is built from a list of measured and predicted phases of these elements, in the same method. Most of those were relaxed by a learned potential and then loosely by DFT, which in a few left the potential's cell as it was.", "In our tests the cohesive energies of 22 transition metals missed by 0.4 eV per atom on average, and a compound carries its elements' errors in proportion.", "The states at the Fermi level are averaged over about 0.1 eV.", "A label such as W1 counts that element's sites, in the structure's order.", "The formation energy is relative to bcc Nb, bcc V and bcc W.", "Our list of phases has no other structure of this formula, so none was compared."], "values": {"formation_energy_eV_per_atom": -0.065, "energy_above_hull_meV_per_atom": 12, "cohesive_energy_eV_per_atom": 7.43, "band_gap_eV": 0.0, "states_at_fermi_level_per_eV_per_atom": 0.39, "unenhanced_sommerfeld_coefficient_mJ_per_K2_per_mol_of_atoms": 0.91, "density_g_per_cm3": 16.4, "volume_Å3_per_atom": 15.78, "magnetic_order": "none", "formation_energy_with_spin_orbit_eV_per_atom": -0.055, "band_gap_with_spin_orbit_eV": 0.0, "states_at_fermi_level_with_spin_orbit_per_eV_per_atom": 0.38, "dimensions_of_bonding": 3, "is_polar": false, "nearest_neighbours_Å": {"V–W": 2.72, "W–W": 2.72, "Nb–W": 2.75}, "neighbours": {"Nb": "14 W (8 at 2.75 and 6 at 3.16 Å)", "V": "14 W (8 at 2.72 and 6 at 3.16 Å)", "W1": "8 W at 2.72 Å, 4 V at 3.16 Å and 2 Nb at 3.16 Å", "W2": "8 W at 2.75 Å, 4 Nb at 3.16 Å and 2 V at 3.16 Å", "W3": "2 V at 2.72 Å, 10 W (4 at 2.72 to 2.75 and 6 at 3.11 to 3.22 Å) and 2 Nb at 2.75 Å"}, "lowest_mixture_of_other_formulas": [{"formula": "NbW3", "space_group": "Fm-3m", "share_of_atoms": 0.5, "formation_energy_eV_per_atom": -0.062, "structure_is_by_analogy": true}, {"formula": "VW3", "space_group": "Fm-3m", "share_of_atoms": 0.5, "formation_energy_eV_per_atom": -0.092, "structure_is_from": "the Materials Project"}], "energy_above_that_mixture_meV_per_atom": 12}, "structure": {"cell": {"a": 4.467, "c": 6.327}, "sites": [["Nb", "1a", 0, 0, 0], ["V", "1d", 0.5, 0.5, 0.5], ["W", "1b", 0, 0, 0.5], ["W", "1c", 0.5, 0.5, 0], ["W", "4i", 0, 0.5, 0.2545]], "relaxed_in": "r²SCAN", "before_relaxation": {"source": "a calculated one from the Open Quantum Materials Database", "space_group": "P4/mmm", "cell": {"a": 4.487, "c": 6.34}, "sites": [["Nb", "1a", 0, 0, 0], ["V", "1d", 0.5, 0.5, 0.5], ["W", "1b", 0, 0, 0.5], ["W", "1c", 0.5, 0.5, 0], ["W", "4i", 0, 0.5, 0.2548]]}}, "notes_on_the_results": {"notes": ["The relaxed crystal is itself among the listed phases, one from OQMD.", "No lower state came from starting with parallel or opposed spins."]}, "run_times": {"relaxation_and_ground_state": ["The learned potential PET-OMat, first guess at the structure, which DFT may not use (8 atoms): 10 s on 4 vCPUs (AMD EPYC).", "Our DFT code, r²SCAN single point, 9 runs: from 7 s (8 atoms, 256 k-points, light settings) to 38 s (16 atoms, 128 k-points, spin-polarised, light settings) on 4 vCPUs (AMD EPYC), summing to 2.9 min.", "Our DFT code, r²SCAN single point (16 atoms, 128 k-points, spin-polarised, light settings): 14 s on 16 vCPUs (AMD EPYC).", "Our DFT code, r²SCAN relaxation (8 atoms, 294 k-points, 5 steps): 16 s on 4 vCPUs (AMD EPYC).", "Our DFT code, r²SCAN relaxation (8 atoms, 720 k-points, 3 steps): 10 s on 16 vCPUs (AMD EPYC).", "Our DFT code, r²SCAN single point with band energies (8 atoms, 392 k-points, bands at 186 k-points): 22 s on 4 vCPUs (AMD EPYC).", "Our DFT code, r²SCAN single point with density of states (8 atoms, 245 k-points, 1,960-point k-mesh for the density of states): 14 s on 4 vCPUs (AMD EPYC).", "Our DFT code, r²SCAN+SOC single point with density of states (8 atoms, 245 k-points, 1,960-point k-mesh for the density of states): 20 s on 16 vCPUs (AMD EPYC).", "Together these used 28 vCPU-minutes."]}}